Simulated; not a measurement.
{"molecule": "RhOBr2", "what": "How dibromooxorhodium ionises, takes up an electron and breaks into ions, in the gas", "formula": "Br2ORh", "about": "Each species is calculated as one molecule in vacuum, in its lowest form found. Molecules are chosen to fill series, and some have never been made.", "series": ["The ions of MOBr2, in the gas", "The ions of Rh(O)X2, in the gas", "The ions of RhOBrₙ, in the gas", "Ions by the loss of O from MOBr2, in the gas", "Ions by the loss of O from Rh(O)X2, in the gas", "Ions by the loss of O from RhOBrₙ, in the gas", "Ions by the loss of Br from MOBr2, in the gas", "Ions by the loss of X from Rh(O)X2, in the gas"], "method": {"program": "PySCF 2.15.1, with density fitting. Our own code converges most of its orbitals, by direct minimisation, moves the atoms, and does some of its sums in a faster order.", "structures": "Relaxed in ωB97X-D3(BJ) and def2-TZVP (def2-SVP on C and H past 12 atoms), with core potentials beyond Kr, and with diffuse s and p functions for an anion. Differences of its forces gave the harmonic vibrations. Hirshfeld's charges and spins rest on spherical, spin-restricted Hartree–Fock atoms in their ground configurations, with fractional fillings.", "search": "A neutral's shapes, conformers and spins were searched with the learned potential OrbMol-v2, and then with DFT. Each ion was relaxed in its likely spins, first in def2-SVP, from the neutral's structure, from forms that the potential proposed and, with up to 8 atoms, from stretched and bent ones. It's the lowest form that any start reached, even if its bonds changed. Other isomers weren't searched for, and may lie lower. For RhOBr2⁺, a low form with other bonds that the search had passed over was then tried in ωB97M-V. Whatever its spin, such a further form is given only if, with the shared terms, it's over 0.05 eV below the first in ωB97M-V, and below it in another functional too.", "energies": "Differences of single points on those structures, with all electrons and scalar relativity (X2C), in x2c-TZVPPall with diffuse s, p and d functions (on H, x2c-TZVPall with a diffuse s). Each electronic state is the lowest found in ωB97X-D3(BJ), and the other methods start from it. Open shells are unrestricted, and so is a singlet where that was found to lower it. The main method is ωB97M-V, whose VV10 term is added after convergence, and B2GP-PLYP is a double hybrid. Each species has the spin that is lowest in ωB97M-V, unless all three other functionals put another lower. PBE0, and r²SCAN more so, tend to spread a hole or an extra electron too widely, which makes such ions too stable. An anion counts only if it holds its electron, in ωB97M-V and at its own structure, since the energy of one that doesn't depends on the basis.", "CCSD(T)": "On BHandHLYP's determinant of the same state, in x2c-QZVPPall with diffuse s to f functions (on H, x2c-TZVPPall with diffuse s and p). The empty orbitals are cut to the natural ones with fillings over about 10⁻⁴, and MP2 adds the rest. The valence is correlated, with the outer core of groups 1 to 12 and the filled d shell of groups 13 and 14. It isn't extrapolated to a complete basis.", "shared_terms": "Every method's value includes the same spin–orbit shift, from two-component X2C with Boettger's screening, in a split-valence basis, with 30% exact and 70% non-collinear Slater exchange, whose spin part is scaled where a transition metal's spin would otherwise change. In tests that scaling itself lowered a state by up to 0.14 eV (2% of an ionisation energy), and which states had it isn't recorded. The shift can also miss much of a degenerate level's lowering, which matters most in small radicals of heavy metals. Adiabatic values and thresholds are for 0 K, with the same unscaled zero-point energies. Vertical ones have none. An affinity is positive where the anion lies below the neutral.", "neutrals_whose_search_was_refined_in_PBE0-D3(BJ)_in_dft": ["RhBr2"]}, "checks_against_measurements": ["On 24 measured vertical ionisation energies of transition metals' compounds (d⁰ and d¹⁰ halides and oxides, metallocenes and two carbonyls), ωB97M-V is off by a mean of 0.22 eV (2.3%), which passes the limit of 5% that was set beforehand, as do its trends. It had no case like this one, so this counts as unchecked.", "On 23 measured adiabatic ionisation energies of transition metals' compounds (small oxides, carbonyls, Cp compounds and three monofluorides), ωB97M-V is off by a mean of 0.22 eV (2.9%), which passes the limit of 5% that was set beforehand, as do its trends. It had no case like this one, so this counts as unchecked.", "On 36 measured adiabatic electron affinities of transition metals' compounds (mostly oxides and carbonyls, with only two halides), ωB97M-V is off by a mean of 0.20 eV (9.8%), which passes the limit of 12% that was set beforehand, as do its trends. It had no case like this one, so this counts as unchecked.", "On 14 measured vertical detachment energies (two thirds of them of metal halides' closed-shell anions), ωB97M-V is off by a mean of 0.13 eV (2.7%), but that is too few to judge. It gave no value for 1 more. Its mean signed error is -2.0%, and its largest is 0.22 eV. Its differences between related molecules are 17% off, and 5 of the 5 that are clearly not zero have the right sign. The other methods' mean errors are PBE0-D3(BJ) 11.1% on 14, r²SCAN-D4 15.0% on 14, B2GP-PLYP-D3(BJ) 5.4% on 14, CCSD(T) 1.2% on 14.", "On 16 measured thresholds of dissociative ionisation (of halomethanes, three hydrides and three carbonyls), ωB97M-V is off by a mean of 0.25 eV (2.1%), which passes the limit of 3% that was set beforehand, as do its trends. It had no case like this one, so this counts as unchecked.", "Vertical affinities and the other thresholds have no check of their own."], "check_of_the_search": "120 of these molecules, of up to 25 atoms, were drawn at random and calculated again from other starts, with twice the search. Of 63 main-group ones, 59 kept their ionisation energies and adiabatic affinity within 0.05 eV (about 0.5% of an ionisation energy), and in 1 a value changed by over 0.2 eV or only one search found the ion. Of 57 with a transition metal, 54 kept their ionisation energies and adiabatic affinity within 0.05 eV (about 0.5% of an ionisation energy), and in none a value changed by over 0.2 eV or only one search found the ion.", "check_in_a_second_code": "Psi4 1.11 repeated ωB97M-V's single points for 56 small molecules drawn at random, from its own first guess and with no search for the electronic state. Of 99 adiabatic ionisation energies and affinities, 88 agree within 0.02 eV (about 0.2% of an ionisation energy, or 1% of an affinity), and 9 differ by over 0.1 eV. In 8 of those Psi4's total energies are the higher, as they would be if it stopped in a higher state. The median difference is 0.3 meV. ", "doubts": ["Some of these results are doubtful; see the notes after them."], "ionisation": {"vertical_ionisation_energy": {"eV": {"ωB97M-V": 10.19, "PBE0-D3(BJ)": 9.88, "r²SCAN-D4": 9.58, "B2GP-PLYP-D3(BJ)": 9.8, "CCSD(T)": 9.93}, "agreement": "They agree on its sign, and span 0.61 eV (6% of ωB97M-V's).", "of_which_eV": {"spin–orbit": -0.03}}, "adiabatic_ionisation_energy": {"eV": {"ωB97M-V": 10.14, "PBE0-D3(BJ)": 9.83, "r²SCAN-D4": 9.55, "B2GP-PLYP-D3(BJ)": 9.77, "CCSD(T)": 9.9}, "agreement": "They agree on its sign, and span 0.59 eV (6% of ωB97M-V's).", "of_which_eV": {"zero-point": 0.0, "spin–orbit": -0.03}}, "the_ion's_relaxation_from_the_neutral's_structure_in_ωB97M-V_eV": -0.06, "the_orbital_that_is_emptied_in_ωB97M-V": {"percent_on": {"Br 4p": 70, "Rh 4d": 30}, "rms_radius_Å": 2.1, "without_that_electron_it_is_a": "triplet"}}, "attachment": {"vertical_electron_affinity": {"eV": {"ωB97M-V": 3.12, "PBE0-D3(BJ)": 2.85, "r²SCAN-D4": 2.57, "B2GP-PLYP-D3(BJ)": 2.64, "CCSD(T)": 2.88}, "agreement": "They agree on its sign, and span 0.55 eV (18% of ωB97M-V's).", "of_which_eV": {"spin–orbit": 0.05}}, "adiabatic_electron_affinity": {"eV": {"ωB97M-V": 3.66, "PBE0-D3(BJ)": 3.42, "r²SCAN-D4": 3.23, "B2GP-PLYP-D3(BJ)": 3.31, "CCSD(T)": 3.47}, "agreement": "They agree on its sign, and span 0.43 eV (12% of ωB97M-V's).", "of_which_eV": {"zero-point": 0.02, "spin–orbit": -0.01}}, "anion's_vertical_detachment_energy": {"eV": {"ωB97M-V": 4.27, "PBE0-D3(BJ)": 4.02, "r²SCAN-D4": 3.72, "B2GP-PLYP-D3(BJ)": 4.46, "CCSD(T)": 3.97}, "agreement": "They agree on its sign, and span 0.74 eV (17% of ωB97M-V's).", "of_which_eV": {"spin–orbit": -0.05}}, "the_ion's_relaxation_from_the_neutral's_structure_in_ωB97M-V_eV": -0.58, "the_extra_electron's_orbital_in_the_relaxed_anion_in_ωB97M-V": {"percent_on": {"Rh 4d": 45, "Br 4p": 32, "O 2p": 22}, "rms_radius_Å": 1.9, "without_that_electron_it_is_a": "doublet"}}, "breaking": {"a_threshold_is": "The least energy that an electron has to bring, for two parts at rest in their lowest forms. An ion can appear later than that, since no barrier or rate of breaking is calculated, and attachment happens only at the molecule's resonances, which aren't calculated either. A negative threshold means that the step gives out energy. To break a bond into neutrals or an ion pair, an electron usually has to excite the molecule first, which can take several eV more than the energy given. Only the breaks that are listed were calculated, and another, such as one within a ligand or the loss of H2 or HX, may need less.", "breaks": [{"parts": [{"species": "RhBr2", "name": "rhodium dibromide", "spins": {"RhBr2": "quartet", "RhBr2⁺": "triplet", "RhBr2⁻": "triplet"}, "in_ωB97M-V_eV": {"adiabatic ionisation energy": 9.69, "adiabatic electron affinity": 3.55}}, {"species": "O", "name": "oxygen atom", "spins": {"O": "triplet", "O⁺": "quartet", "O⁻": "doublet"}, "in_ωB97M-V_eV": {"adiabatic ionisation energy": 13.79, "adiabatic electron affinity": 1.47}}], "thresholds": [{"bond dissociation energy at 0 K": "RhOBr2 → RhBr2 + O", "eV": {"ωB97M-V": 3.22, "PBE0-D3(BJ)": 3.47, "r²SCAN-D4": 4.13, "B2GP-PLYP-D3(BJ)": 4.21, "CCSD(T)": 3.8}, "agreement": "They agree on its sign, and span 0.99 eV (31% of ωB97M-V's).", "of_which_eV": {"zero-point": -0.09, "spin–orbit": -0.05}}, {"dissociative ionisation": "e⁻ + RhOBr2 → RhBr2⁺ + O + 2 e⁻", "eV": {"ωB97M-V": 12.91, "PBE0-D3(BJ)": 13.01, "r²SCAN-D4": 13.49, "B2GP-PLYP-D3(BJ)": 13.7, "CCSD(T)": 13.29}, "agreement": "They agree on its sign, and span 0.79 eV (6% of ωB97M-V's).", "of_which_eV": {"zero-point": -0.08, "spin–orbit": -0.08}, "dissociation_energy_of_RhOBr2⁺_into_these_in_ωB97M-V_eV": 2.77}, {"dissociative ionisation": "e⁻ + RhOBr2 → RhBr2 + O⁺ + 2 e⁻", "eV": {"ωB97M-V": 17.01, "PBE0-D3(BJ)": 17.3, "r²SCAN-D4": 17.82, "B2GP-PLYP-D3(BJ)": 17.86, "CCSD(T)": 17.3}, "agreement": "They agree on its sign, and span 0.85 eV (5% of ωB97M-V's).", "of_which_eV": {"zero-point": -0.09, "spin–orbit": -0.05}, "dissociation_energy_of_RhOBr2⁺_into_these_in_ωB97M-V_eV": 6.87}, {"dissociative attachment": "e⁻ + RhOBr2 → RhBr2⁻ + O", "eV": {"ωB97M-V": -0.33, "PBE0-D3(BJ)": 0.16, "r²SCAN-D4": 0.86, "B2GP-PLYP-D3(BJ)": 0.62, "CCSD(T)": 0.26}, "agreement": "They disagree on its sign, and span 1.19 eV (361% of ωB97M-V's).", "of_which_eV": {"zero-point": -0.09, "spin–orbit": -0.05}, "dissociation_energy_of_RhOBr2⁻_into_these_in_ωB97M-V_eV": 3.34}, {"dissociative attachment": "e⁻ + RhOBr2 → RhBr2 + O⁻", "eV": {"ωB97M-V": 1.75, "PBE0-D3(BJ)": 2.1, "r²SCAN-D4": 2.64, "B2GP-PLYP-D3(BJ)": 2.83, "CCSD(T)": 2.41}, "agreement": "They agree on its sign, and span 1.08 eV (62% of ωB97M-V's).", "of_which_eV": {"zero-point": -0.09, "spin–orbit": -0.05}, "dissociation_energy_of_RhOBr2⁻_into_these_in_ωB97M-V_eV": 5.42}, {"ion pair": "e⁻ + RhOBr2 → RhBr2⁺ + O⁻ + e⁻", "eV": {"ωB97M-V": 11.44, "PBE0-D3(BJ)": 11.64, "r²SCAN-D4": 12.0, "B2GP-PLYP-D3(BJ)": 12.33, "CCSD(T)": 11.9}, "agreement": "They agree on its sign, and span 0.89 eV (8% of ωB97M-V's).", "of_which_eV": {"zero-point": -0.08, "spin–orbit": -0.08}}]}, {"parts": [{"species": "RhOBr", "name": "bromooxorhodium", "spins": {"RhOBr": "triplet", "RhOBr⁺": "quartet", "RhOBr⁻": "quartet"}, "in_ωB97M-V_eV": {"adiabatic ionisation energy": 9.81, "adiabatic electron affinity": 3.06}}, {"species": "Br", "name": "bromine atom", "spins": {"Br": "doublet", "Br⁺": "triplet", "Br⁻": "singlet"}, "in_ωB97M-V_eV": {"adiabatic ionisation energy": 11.71, "adiabatic electron affinity": 3.23}}], "thresholds": [{"bond dissociation energy at 0 K": "RhOBr2 → RhOBr + Br", "eV": {"ωB97M-V": 2.12, "PBE0-D3(BJ)": 2.45, "r²SCAN-D4": 2.79, "B2GP-PLYP-D3(BJ)": 2.59, "CCSD(T)": 2.46}, "agreement": "They agree on its sign, and span 0.67 eV (32% of ωB97M-V's).", "of_which_eV": {"zero-point": -0.04, "spin–orbit": -0.15}}, {"dissociative ionisation": "e⁻ + RhOBr2 → RhOBr⁺ + Br + 2 e⁻", "eV": {"ωB97M-V": 11.93, "PBE0-D3(BJ)": 12.1, "r²SCAN-D4": 12.23, "B2GP-PLYP-D3(BJ)": 12.38, "CCSD(T)": 12.22}, "agreement": "They agree on its sign, and span 0.45 eV (4% of ωB97M-V's).", "of_which_eV": {"zero-point": -0.04, "spin–orbit": -0.19}, "dissociation_energy_of_RhOBr2⁺_into_these_in_ωB97M-V_eV": 1.8}, {"dissociative ionisation": "e⁻ + RhOBr2 → RhOBr + Br⁺ + 2 e⁻", "eV": {"ωB97M-V": 13.83, "PBE0-D3(BJ)": 14.2, "r²SCAN-D4": 14.6, "B2GP-PLYP-D3(BJ)": 14.26, "CCSD(T)": 14.14}, "agreement": "They agree on its sign, and span 0.77 eV (6% of ωB97M-V's).", "of_which_eV": {"zero-point": -0.04, "spin–orbit": -0.2}, "dissociation_energy_of_RhOBr2⁺_into_these_in_ωB97M-V_eV": 3.69}, {"dissociative attachment": "e⁻ + RhOBr2 → RhOBr⁻ + Br", "eV": {"ωB97M-V": -0.94, "PBE0-D3(BJ)": -0.47, "r²SCAN-D4": 0.01, "B2GP-PLYP-D3(BJ)": -0.25, "CCSD(T)": -0.5}, "agreement": "They leave its sign open, as one is within 0.05 eV of zero, and span 0.95 eV (101% of ωB97M-V's).", "of_which_eV": {"zero-point": -0.05, "spin–orbit": -0.14}, "dissociation_energy_of_RhOBr2⁻_into_these_in_ωB97M-V_eV": 2.72}, {"dissociative attachment": "e⁻ + RhOBr2 → RhOBr + Br⁻", "eV": {"ωB97M-V": -1.11, "PBE0-D3(BJ)": -0.81, "r²SCAN-D4": -0.54, "B2GP-PLYP-D3(BJ)": -0.64, "CCSD(T)": -0.8}, "agreement": "They agree on its sign, and span 0.57 eV (51% of ωB97M-V's).", "of_which_eV": {"zero-point": -0.04, "spin–orbit": 0.01}, "dissociation_energy_of_RhOBr2⁻_into_these_in_ωB97M-V_eV": 2.55}, {"ion pair": "e⁻ + RhOBr2 → RhOBr⁺ + Br⁻ + e⁻", "eV": {"ωB97M-V": 8.7, "PBE0-D3(BJ)": 8.84, "r²SCAN-D4": 8.9, "B2GP-PLYP-D3(BJ)": 9.15, "CCSD(T)": 8.96}, "agreement": "They agree on its sign, and span 0.45 eV (5% of ωB97M-V's).", "of_which_eV": {"zero-point": -0.04, "spin–orbit": -0.03}}]}], "notes": ["In ωB97M-V the lowest dissociative ionisation here is e⁻ + RhOBr2 → RhOBr⁺ + Br + 2 e⁻, at 11.93 eV. It's the lowest in the other methods too.", "In ωB97M-V the lowest dissociative attachment here is e⁻ + RhOBr2 → RhOBr + Br⁻, at -1.11 eV. It's the lowest in the other methods too."]}, "structures": [{"species": "RhOBr2", "spin": "doublet", "⟨S²⟩_in_ωB97M-V": 0.76, "spins_relaxed": ["doublet", "quartet", "sextet"], "electronic_energies_of_other_low_spins_over_this_one_eV": {"quartet": {"ωB97M-V": 0.61, "PBE0-D3(BJ)": 0.54, "r²SCAN-D4": 0.45, "B2GP-PLYP-D3(BJ)": 1.02}}, "starts_relaxed": {"by the learned potential": 42, "by DFT": 15}, "in_ωB97X-D3(BJ)": {"parts": [{"part": "Rh", "count": 1, "Hirshfeld_charge_e": 0.49, "Hirshfeld_spin": 0.55}, {"part": "O", "count": 1, "distances_Å": {"Rh–O": 1.623}, "Hirshfeld_charge_e": -0.19, "Hirshfeld_spin": 0.43}, {"part": "Br", "count": 2, "distances_Å": {"Rh–Br": 2.314}, "Hirshfeld_charge_e": -0.15, "Hirshfeld_spin": 0.01}], "angles_degrees": {"Br–Rh–Br": [113], "Br–Rh–O": [124]}, "zero_point_energy_eV": 0.126, "harmonic_wavenumbers_cm⁻¹": "72 94 188 278 337 1061", "atoms_Å": "Rh 0.000 0.000 0.000; O -1.007 -0.861 -0.937; Br -0.536 0.724 2.132; Br 2.129 0.632 -0.650"}}, {"species": "RhOBr2⁺", "spin": "triplet", "⟨S²⟩_in_ωB97M-V": 2.02, "spins_relaxed": ["singlet", "triplet", "quintet"], "electronic_energies_of_other_low_spins_over_this_one_eV": {"singlet": {"ωB97M-V": 0.13, "PBE0-D3(BJ)": 0.15, "r²SCAN-D4": 0.06, "B2GP-PLYP-D3(BJ)": 0.55, "note": "This is a mixture of spins (⟨S²⟩ is 0.80 in ωB97M-V), so the pure singlet's gap may differ much. It's probably about twice as large."}, "quintet": {"ωB97M-V": 0.6, "PBE0-D3(BJ)": 1.08, "r²SCAN-D4": 1.73, "B2GP-PLYP-D3(BJ)": 1.88}}, "starts_relaxed": {"by the learned potential": 60, "by DFT": 25}, "in_ωB97X-D3(BJ)": {"parts": [{"part": "Rh", "count": 1, "Hirshfeld_charge_e": 0.66, "Hirshfeld_spin": 0.84}, {"part": "O", "count": 1, "distances_Å": {"Rh–O": 1.624}, "Hirshfeld_charge_e": -0.07, "Hirshfeld_spin": 0.47}, {"part": "Br", "count": 2, "distances_Å": {"Rh–Br": 2.248}, "Hirshfeld_charge_e": 0.21, "Hirshfeld_spin": 0.34}], "angles_degrees": {"Br–Rh–Br": [116], "Br–Rh–O": [122]}, "zero_point_energy_eV": 0.128, "harmonic_wavenumbers_cm⁻¹": "69 74 204 298 382 1035", "atoms_Å": "Rh 0.000 0.000 0.000; O -0.840 -1.390 0.007; Br -1.011 1.994 -0.238; Br 2.236 0.034 0.230"}}, {"species": "RhOBr2⁻", "spin": "triplet", "⟨S²⟩_in_ωB97M-V": 2.01, "spins_relaxed": ["singlet", "triplet", "quintet"], "electronic_energies_of_other_low_spins_over_this_one_eV": {"singlet": {"ωB97M-V": 0.25, "PBE0-D3(BJ)": 0.24, "r²SCAN-D4": 0.27, "B2GP-PLYP-D3(BJ)": 0.25, "note": "This is a mixture of spins (⟨S²⟩ is 0.84 in ωB97M-V), so the pure singlet's gap may differ much. It's probably about twice as large."}}, "starts_relaxed": {"by the learned potential": 60, "by DFT": 25}, "in_ωB97X-D3(BJ)": {"parts": [{"part": "Rh", "count": 1, "Hirshfeld_charge_e": 0.25, "Hirshfeld_spin": 1.14}, {"part": "O", "count": 1, "distances_Å": {"Rh–O": 1.676}, "Hirshfeld_charge_e": -0.34, "Hirshfeld_spin": 0.74}, {"part": "Br", "count": 2, "distances_Å": {"Rh–Br": 2.456}, "Hirshfeld_charge_e": -0.45, "Hirshfeld_spin": 0.06}], "angles_degrees": {"Br–Rh–Br": [146], "Br–Rh–O": [107]}, "zero_point_energy_eV": 0.105, "harmonic_wavenumbers_cm⁻¹": "65 97 108 190 260 974", "atoms_Å": "Rh 0.000 0.000 0.000; O -1.013 -0.892 -0.994; Br -1.213 0.410 2.095; Br 2.091 0.361 -1.236"}}], "notes_on_the_results": {"doubts": ["ωB97M-V is 0.66 eV from CCSD(T) for e⁻ + RhOBr2 → RhBr2 + O⁻ (and over 0.35 eV for 5 more thresholds), so the main value is unsure.", "CCSD(T) is unsure, since its triples move it by 1.03 eV for e⁻ + RhOBr2 → RhBr2⁻ + O (and over 0.6 eV for 4 more thresholds).", "The methods disagree on the spin of RhBr2⁺: the singlet is lower in B2GP-PLYP-D3(BJ), by up to 0.17 eV. The relaxed RhBr2⁺ is taken as the triplet in every method.", "The methods disagree on the spin of RhBr2⁺: the quintet is lower in PBE0-D3(BJ) and r²SCAN-D4, by up to 0.16 eV. The relaxed RhBr2⁺ is taken as the triplet in every method.", "In the reference determinant of B2GP-PLYP-D3(BJ), RhBr2⁺ is a mixture of spins (⟨S²⟩ is 2.22, against 2.00 for a pure triplet), which makes B2GP-PLYP-D3(BJ) less sure.", "The doublet of RhOBr⁺ lies too close to its quartet to be sure of its spin.", "In ωB97M-V, RhOBr2⁻ at the neutral's structure is a mixture of spins (⟨S²⟩ is 0.25, against 0.00 for a pure singlet), and no energy is corrected for that.", "In the reference determinant of B2GP-PLYP-D3(BJ), RhOBr2 at the anion's structure is a mixture of spins (⟨S²⟩ is 1.27, against 0.75 for a pure doublet), which makes B2GP-PLYP-D3(BJ) less sure."]}, "run_times": ["search over shapes, conformers and spins, with the learned potential OrbMol-v2, 2 runs (3 to 4 atoms): 13 to 19 s each on 4 vCPUs (AMD EPYC).", "ωB97X-D3(BJ) relaxations of a neutral species, with its vibrations, and its single points in four functionals and with spin–orbit coupling, and its ions at that structure, its Hartree–Fock orbitals and its dipole in small fields, in PySCF, 5 runs (1 to 4 atoms): 18 to 2,553 s each on 4 vCPUs (AMD EPYC).", "CCSD(T) in a quadruple-zeta basis, in PySCF, 6 runs (4 atoms): 603 to 1,138 s each on 16 vCPUs (AMD EPYC, Intel Xeon).", "search over the ions' shapes, conformers and spins, with the learned potential OrbMol-v2, 3 runs (3 to 4 atoms): 22 to 39 s each on 4 vCPUs (AMD EPYC).", "ωB97X-D3(BJ) relaxations of a cation, with its vibrations, and its single points in four functionals and with spin–orbit coupling, in PySCF, 5 runs (1 to 4 atoms): 7 to 2,597 s each on 4 vCPUs (AMD EPYC).", "ωB97X-D3(BJ) relaxations of an anion, with its vibrations, and its single points in four functionals and with spin–orbit coupling, in PySCF, 5 runs (1 to 4 atoms): 10 to 3,330 s each on 4 vCPUs (AMD EPYC).", "ωB97X-D3(BJ) relaxations of a cation, with a single point in ωB97M-V, in PySCF (4 atoms): 96 s on 4 vCPUs (AMD EPYC).", "CCSD(T) in a quadruple-zeta basis, in PySCF, 12 runs (3 atoms): 206 to 828 s each on 8 vCPUs (AMD EPYC, Intel Xeon).", "CCSD(T) in a quadruple-zeta basis, in PySCF, 6 runs (1 atoms): 5 to 16 s each on 4 vCPUs (AMD EPYC).", "a repeat of two charges' ωB97M-V single points, for the orbital between them, in PySCF (4 atoms): 74 s on 4 vCPUs (AMD EPYC)."]}